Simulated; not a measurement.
{"material": "amorphous Si₀.₇Ti₀.₃O₂ on GaN", "family": "amorphous insulators on GaN and silicon carbide", "design": {"channel": "GaN", "host": "Si", "guest": "Ti", "share": 0.3, "nitrogen": 0}, "what": "one periodic stack of amorphous Si₀.₇Ti₀.₃O₂ and GaN(0001), with two interfaces", "formula": "Ga120Ti12H18N120O89Si28", "method": "Quenched from the melt with the learned potential PET-MAD, and partly relaxed in r²SCAN with the channel's inner planes held. The barriers use this stack's line-up, HSE06 edges for the channel, and dielectric-dependent PBE0 edges for the vibrating glass. The channel is two mirrored halves, whose backs are capped with hydrogen and face each other across a gap.", "check_against_measurements": {"summary": "Barriers for holes were compared with 18 photoemission values from three groups, mostly of simple oxides on GaN. A change of insulator within one group's values was 0.63 eV off, against 1.03 eV for predicting no change, but among the metal oxides alone it was hardly better than predicting no change. Barriers for electrons failed the same check (1.6 eV off, no better than no change), and oxynitrides, the interface's own dipole and the other properties are unchecked.", "properties": {"barrier for holes": {"bar": "missed, with an error in a change of 0.63 eV, where 0.5 was allowed and predicting no change gives 1.03", "least_change_taken_as_resolved": "0.65 eV"}}, "failed": {"barrier for electrons": "an error in a change of 1.63 eV, against a bar of 0.50 and 1.60 for predicting no change"}}, "known_limit": "Against 12 measured cases on GaN and SiC, ten of this method's conduction edges were within about 0.8 eV, as often high as low. MgO's was about 3 eV too low, and that of an oxide of Al and Ti 1.5 eV too high. So a change in the barrier for electrons between insulators was no better than predicting none.", "caveats": ["By our own rule, a cell is partly crystallised if its cations' strongest Bragg peak is over half a perfect crystal's. Glassy ones have 0.15 to 0.4 of it, and some lie between.", "The hybrid's gaps of these glasses can miss those of real films by about 2 eV either way. Silica's is 9.9 eV against a measured 8.9 (Afanas'ev and Stesmans, 2000), and MgO's barriers on GaN are 2.3 eV for holes and 0.1 for electrons, against a measured 1.2 and 2.8 (Supardan and colleagues, 2019)."], "against_photoemission": "This very pair wasn't compared. In the check's SiO₂ on GaN, the barrier for holes is within 0.1 eV of the median of 2 series of measurements (whose values span 1.2 eV). This design may miss by another amount.", "quench_ps": 13.8, "partly_crystallised": false, "strongest_bragg_peak_of_the_cations": 0.233, "barriers_ev": {"electrons": 1.551, "holes": 2.507}, "r2scan_gap_at_one_k_point_ev": 2.427, "largest_force_left_ev_angstrom": 0.059, "structure_from_learned_potential": {"lattice_angstrom": [[9.567, 5.524, 0.0], [-9.567, 5.524, 0.0], [0.0, 0.0, 46.402]], "sites_fractional": [["Ga", 0.0139, 0.5072, 0.6079], ["Ga", 0.1622, 0.8339, 0.6045], ["Ga", 0.0014, 0.0038, 0.6034], ["Ga", 0.165, 0.3325, 0.6041], ["Ga", 0.3369, 0.6737, 0.6046], ["Ga", 0.3332, 0.1694, 0.602], ["Ga", 0.4975, 0.5005, 0.6013], ["Ga", 0.6673, 0.8381, 0.6042], ["Ga", 0.498, 0.0032, 0.606], ["Ga", 0.6644, 0.3331, 0.6061], ["Ga", 0.8341, 0.6757, 0.6055], ["Ga", 0.832, 0.1686, 0.603], ["N", 0.1681, 0.6701, 0.5907], ["N", 0.3294, 0.999, 0.5908], ["N", 0.1675, 0.1699, 0.5891], ["N", 0.3288, 0.5021, 0.5905], ["N", 0.5023, 0.8399, 0.591], ["N", 0.5013, 0.3353, 0.5895], ["N", 0.6683, 0.6697, 0.5908], ["N", 0.835, 0.0035, 0.5903], ["N", 0.6646, 0.1685, 0.5908], ["N", 0.839, 0.5057, 0.5959], ["N", 0.9965, 0.835, 0.5901], ["N", 0.0009, 0.3386, 0.591], ["Ga", 0.1665, 0.6665, 0.549], ["Ga", 0.3328, 0.9992, 0.5488], ["Ga", 0.1666, 0.1672, 0.5479], ["Ga", 0.3317, 0.5001, 0.5485], ["Ga", 0.5002, 0.8345, 0.549], ["Ga", 0.5004, 0.3332, 0.548], ["Ga", 0.6678, 0.6677, 0.5485], ["Ga", 0.8338, 0.0005, 0.5485], ["Ga", 0.6657, 0.1664, 0.5489], ["Ga", 0.8348, 0.5007, 0.5502], ["Ga", 0.9997, 0.8336, 0.5484], ["Ga", 0.0005, 0.3346, 0.549], ["N", 0.0, 0.5, 0.5349], ["N", 0.1667, 0.8333, 0.5349], ["N", 0.0, 0.0, 0.5349], ["N", 0.1667, 0.3333, 0.5349], ["N", 0.3333, 0.6667, 0.5349], ["N", 0.3333, 0.1667, 0.5349], ["N", 0.5, 0.5, 0.5349], ["N", 0.6667, 0.8333, 0.5349], ["N", 0.5, 0.0, 0.5349], ["N", 0.6667, 0.3333, 0.5349], ["N", 0.8333, 0.6667, 0.5349], ["N", 0.8333, 0.1667, 0.5349], ["Ga", 0.0, 0.5, 0.4927], ["Ga", 0.1667, 0.8333, 0.4927], ["Ga", 0.0, 0.0, 0.4927], ["Ga", 0.1667, 0.3333, 0.4927], ["Ga", 0.3333, 0.6667, 0.4927], ["Ga", 0.3333, 0.1667, 0.4927], ["Ga", 0.5, 0.5, 0.4927], ["Ga", 0.6667, 0.8333, 0.4927], ["Ga", 0.5, 0.0, 0.4927], ["Ga", 0.6667, 0.3333, 0.4927], ["Ga", 0.8333, 0.6667, 0.4927], ["Ga", 0.8333, 0.1667, 0.4927], ["N", 0.1667, 0.6667, 0.4789], ["N", 0.3333, 1.0, 0.4789], ["N", 0.1667, 0.1667, 0.4789], ["N", 0.3333, 0.5, 0.4789], ["N", 0.5, 0.8333, 0.4789], ["N", 0.5, 0.3333, 0.4789], ["N", 0.6667, 0.6667, 0.4789], ["N", 0.8333, 1.0, 0.4789], ["N", 0.6667, 0.1667, 0.4789], ["N", 0.8333, 0.5, 0.4789], ["N", 0.0, 0.8333, 0.4789], ["N", 1.0, 0.3333, 0.4789], ["Ga", 0.1667, 0.6667, 0.4368], ["Ga", 0.3333, 1.0, 0.4368], ["Ga", 0.1667, 0.1667, 0.4368], ["Ga", 0.3333, 0.5, 0.4368], ["Ga", 0.5, 0.8333, 0.4368], ["Ga", 0.5, 0.3333, 0.4368], ["Ga", 0.6667, 0.6667, 0.4368], ["Ga", 0.8333, 1.0, 0.4368], ["Ga", 0.6667, 0.1667, 0.4368], ["Ga", 0.8333, 0.5, 0.4368], ["Ga", 0.0, 0.8333, 0.4368], ["Ga", 1.0, 0.3333, 0.4368], ["N", 0.0, 0.5, 0.423], ["N", 0.1667, 0.8333, 0.423], ["N", 0.0, 0.0, 0.423], ["N", 0.1667, 0.3333, 0.423], ["N", 0.3333, 0.6667, 0.423], ["N", 0.3333, 0.1667, 0.423], ["N", 0.5, 0.5, 0.423], ["N", 0.6667, 0.8333, 0.423], ["N", 0.5, 0.0, 0.423], ["N", 0.6667, 0.3333, 0.423], ["N", 0.8333, 0.6667, 0.423], ["N", 0.8333, 0.1667, 0.423], ["Ga", 0.0, 0.5, 0.3808], ["Ga", 0.1667, 0.8333, 0.3808], ["Ga", 0.0, 0.0, 0.3808], ["Ga", 0.1667, 0.3333, 0.3808], ["Ga", 0.3333, 0.6667, 0.3808], ["Ga", 0.3333, 0.1667, 0.3808], ["Ga", 0.5, 0.5, 0.3808], ["Ga", 0.6667, 0.8333, 0.3808], ["Ga", 0.5, 0.0, 0.3808], ["Ga", 0.6667, 0.3333, 0.3808], ["Ga", 0.8333, 0.6667, 0.3808], ["Ga", 0.8333, 0.1667, 0.3808], ["N", 0.1667, 0.6667, 0.367], ["N", 0.3333, 1.0, 0.367], ["N", 0.1667, 0.1667, 0.367], ["N", 0.3333, 0.5, 0.367], ["N", 0.5, 0.8333, 0.367], ["N", 0.5, 0.3333, 0.367], ["N", 0.6667, 0.6667, 0.367], ["N", 0.8333, 1.0, 0.367], ["N", 0.6667, 0.1667, 0.367], ["N", 0.8333, 0.5, 0.367], ["N", 0.0, 0.8333, 0.367], ["N", 1.0, 0.3333, 0.367], ["H", 0.3333, 1.0, 0.345], ["H", 0.1667, 0.1667, 0.345], ["H", 0.3333, 0.5, 0.345], ["H", 0.5, 0.8333, 0.345], ["H", 0.6667, 0.6667, 0.345], ["H", 0.6667, 0.1667, 0.345], ["H", 0.8333, 0.5, 0.345], ["H", 0.0, 0.8333, 0.345], ["H", 1.0, 0.3333, 0.345], ["Ga", 0.9883, 0.4893, 0.9993], ["Ga", 0.1612, 0.8422, 0.9958], ["Ga", 0.9908, 0.9934, 0.0013], ["Ga", 0.1709, 0.338, 0.0011], ["Ga", 0.329, 0.6671, 0.9992], ["Ga", 0.3326, 0.1644, 0.0012], ["Ga", 0.499, 0.5008, 0.0023], ["Ga", 0.6603, 0.829, 0.0018], ["Ga", 0.5023, 0.0026, 0.0011], ["Ga", 0.6639, 0.3346, 0.0009], ["Ga", 0.8434, 0.6666, 0.9998], ["Ga", 0.8392, 0.1783, 0.9998], ["N", 0.158, 0.6672, 0.0102], ["N", 0.3327, 0.9978, 0.0134], ["N", 0.1632, 0.1635, 0.0124], ["N", 0.335, 0.5061, 0.0149], ["N", 0.496, 0.8327, 0.0143], ["N", 0.4951, 0.3304, 0.0155], ["N", 0.6727, 0.6668, 0.0132], ["N", 0.8277, 0.0036, 0.0144], ["N", 0.6694, 0.1703, 0.0139], ["N", 0.8295, 0.4964, 0.0151], ["N", 0.001, 0.8343, 0.015], ["N", 0.0061, 0.3345, 0.016], ["Ga", 0.1648, 0.667, 0.0541], ["Ga", 0.3326, 0.9988, 0.0556], ["Ga", 0.1661, 0.1663, 0.0555], ["Ga", 0.3333, 0.5012, 0.0563], ["Ga", 0.4992, 0.833, 0.0561], ["Ga", 0.4996, 0.3326, 0.0567], ["Ga", 0.6686, 0.6668, 0.0558], ["Ga", 0.8328, 0.0013, 0.056], ["Ga", 0.6678, 0.1675, 0.0559], ["Ga", 0.8331, 0.4995, 0.0563], ["Ga", 0.0008, 0.8331, 0.0561], ["Ga", 0.0005, 0.3334, 0.0567], ["N", 0.0, 0.5, 0.0698], ["N", 0.1667, 0.8333, 0.0698], ["N", 0.0, 0.0, 0.0698], ["N", 0.1667, 0.3333, 0.0698], ["N", 0.3333, 0.6667, 0.0698], ["N", 0.3333, 0.1667, 0.0698], ["N", 0.5, 0.5, 0.0698], ["N", 0.6667, 0.8333, 0.0698], ["N", 0.5, 0.0, 0.0698], ["N", 0.6667, 0.3333, 0.0698], ["N", 0.8333, 0.6667, 0.0698], ["N", 0.8333, 0.1667, 0.0698], ["Ga", 0.0, 0.5, 0.1119], ["Ga", 0.1667, 0.8333, 0.1119], ["Ga", 0.0, 0.0, 0.1119], ["Ga", 0.1667, 0.3333, 0.1119], ["Ga", 0.3333, 0.6667, 0.1119], ["Ga", 0.3333, 0.1667, 0.1119], ["Ga", 0.5, 0.5, 0.1119], ["Ga", 0.6667, 0.8333, 0.1119], ["Ga", 0.5, 0.0, 0.1119], ["Ga", 0.6667, 0.3333, 0.1119], ["Ga", 0.8333, 0.6667, 0.1119], ["Ga", 0.8333, 0.1667, 0.1119], ["N", 0.1667, 0.6667, 0.1257], ["N", 0.3333, 1.0, 0.1257], ["N", 0.1667, 0.1667, 0.1257], ["N", 0.3333, 0.5, 0.1257], ["N", 0.5, 0.8333, 0.1257], ["N", 0.5, 0.3333, 0.1257], ["N", 0.6667, 0.6667, 0.1257], ["N", 0.8333, 1.0, 0.1257], ["N", 0.6667, 0.1667, 0.1257], ["N", 0.8333, 0.5, 0.1257], ["N", 0.0, 0.8333, 0.1257], ["N", 1.0, 0.3333, 0.1257], ["Ga", 0.1667, 0.6667, 0.1679], ["Ga", 0.3333, 1.0, 0.1679], ["Ga", 0.1667, 0.1667, 0.1679], ["Ga", 0.3333, 0.5, 0.1679], ["Ga", 0.5, 0.8333, 0.1679], ["Ga", 0.5, 0.3333, 0.1679], ["Ga", 0.6667, 0.6667, 0.1679], ["Ga", 0.8333, 1.0, 0.1679], ["Ga", 0.6667, 0.1667, 0.1679], ["Ga", 0.8333, 0.5, 0.1679], ["Ga", 0.0, 0.8333, 0.1679], ["Ga", 1.0, 0.3333, 0.1679], ["N", 0.0, 0.5, 0.1817], ["N", 0.1667, 0.8333, 0.1817], ["N", 0.0, 0.0, 0.1817], ["N", 0.1667, 0.3333, 0.1817], ["N", 0.3333, 0.6667, 0.1817], ["N", 0.3333, 0.1667, 0.1817], ["N", 0.5, 0.5, 0.1817], ["N", 0.6667, 0.8333, 0.1817], ["N", 0.5, 0.0, 0.1817], ["N", 0.6667, 0.3333, 0.1817], ["N", 0.8333, 0.6667, 0.1817], ["N", 0.8333, 0.1667, 0.1817], ["Ga", 0.0, 0.5, 0.2239], ["Ga", 0.1667, 0.8333, 0.2239], ["Ga", 0.0, 0.0, 0.2239], ["Ga", 0.1667, 0.3333, 0.2239], ["Ga", 0.3333, 0.6667, 0.2239], ["Ga", 0.3333, 0.1667, 0.2239], ["Ga", 0.5, 0.5, 0.2239], ["Ga", 0.6667, 0.8333, 0.2239], ["Ga", 0.5, 0.0, 0.2239], ["Ga", 0.6667, 0.3333, 0.2239], ["Ga", 0.8333, 0.6667, 0.2239], ["Ga", 0.8333, 0.1667, 0.2239], ["N", 0.1667, 0.6667, 0.2377], ["N", 0.3333, 1.0, 0.2377], ["N", 0.1667, 0.1667, 0.2377], ["N", 0.3333, 0.5, 0.2377], ["N", 0.5, 0.8333, 0.2377], ["N", 0.5, 0.3333, 0.2377], ["N", 0.6667, 0.6667, 0.2377], ["N", 0.8333, 1.0, 0.2377], ["N", 0.6667, 0.1667, 0.2377], ["N", 0.8333, 0.5, 0.2377], ["N", 0.0, 0.8333, 0.2377], ["N", 1.0, 0.3333, 0.2377], ["H", 0.3333, 1.0, 0.2597], ["H", 0.1667, 0.1667, 0.2597], ["H", 0.3333, 0.5, 0.2597], ["H", 0.5, 0.8333, 0.2597], ["H", 0.6667, 0.6667, 0.2597], ["H", 0.6667, 0.1667, 0.2597], ["H", 0.8333, 0.5, 0.2597], ["H", 0.0, 0.8333, 0.2597], ["H", 1.0, 0.3333, 0.2597], ["Si", 0.0999, 0.988, 0.8249], ["O", 0.4077, 0.7394, 0.7757], ["O", 0.5972, 0.1705, 0.7606], ["Si", 0.8869, 0.3361, 0.9342], ["O", 0.9333, 0.4548, 0.7852], ["O", 0.0401, 0.2956, 0.7764], ["O", 0.4907, 0.3609, 0.9159], ["O", 0.1072, 0.7855, 0.6416], ["O", 0.1126, 0.5941, 0.8696], ["Ti", 0.6997, 0.7109, 0.9026], ["O", 0.7717, 0.6248, 0.922], ["O", 0.1795, 0.9477, 0.7496], ["Ti", 0.3142, 0.7102, 0.7324], ["Si", 0.1971, 0.8719, 0.7767], ["Ti", 0.4743, 0.6088, 0.7712], ["Si", 0.0591, 0.7002, 0.8781], ["O", 0.3103, 0.5414, 0.856], ["O", 0.3408, 0.7035, 0.6432], ["O", 0.0779, 0.0881, 0.8025], ["Si", 0.2021, 0.5824, 0.8432], ["Si", 0.5804, 0.3565, 0.7114], ["O", 0.2621, 0.3798, 0.9085], ["Ti", 0.4559, 0.5105, 0.6757], ["O", 0.7815, 0.6575, 0.8134], ["O", 0.0388, 0.7308, 0.9115], ["O", 0.9143, 0.6469, 0.8602], ["O", 0.4319, 0.8931, 0.7292], ["O", 0.4832, 0.4668, 0.8682], ["O", 0.4735, 0.0302, 0.6444], ["O", 0.8931, 0.3457, 0.9696], ["O", 0.9443, 0.6165, 0.6797], ["O", 0.8388, 0.2081, 0.8138], ["O", 0.5946, 0.221, 0.7015], ["Si", 0.5038, 0.3522, 0.9503], ["O", 0.3608, 0.1947, 0.9589], ["O", 0.227, 0.6727, 0.6966], ["O", 0.9536, 0.8944, 0.8421], ["O", 0.9128, 0.9183, 0.9661], ["O", 0.038, 0.0098, 0.6421], ["Si", 0.7389, 0.7959, 0.6678], ["O", 0.6474, 0.6347, 0.7641], ["O", 0.9352, 0.6508, 0.9664], ["O", 0.6644, 0.4185, 0.7862], ["O", 0.1204, 0.1393, 0.9362], ["O", 0.9982, 0.2942, 0.9214], ["O", 0.8681, 0.359, 0.6863], ["O", 0.6143, 0.3084, 0.6439], ["Si", 0.7408, 0.5858, 0.782], ["O", 0.3999, 0.6118, 0.7327], ["Ti", 0.4962, 0.6239, 0.8488], ["Si", 0.6777, 0.1101, 0.8259], ["O", 0.9633, 0.1878, 0.6959], ["Si", 0.9129, 0.6226, 0.9322], ["O", 0.5441, 0.7976, 0.8641], ["O", 0.9221, 0.034, 0.7425], ["O", 0.617, 0.6671, 0.6858], ["O", 0.3616, 0.423, 0.7767], ["O", 0.1723, 0.9426, 0.9616], ["Ti", 0.5669, 0.0739, 0.727], ["O", 0.8467, 0.7454, 0.6511], ["O", 0.7183, 0.7077, 0.8637], ["O", 0.7135, 0.0525, 0.7199], ["Ti", 0.1928, 0.0238, 0.712], ["Ti", 0.9671, 0.296, 0.6661], ["O", 0.4818, 0.473, 0.9638], ["O", 0.0914, 0.4499, 0.8239], ["Si", 0.3684, 0.2936, 0.7629], ["O", 0.0807, 0.4942, 0.6478], ["O", 0.5052, 0.6164, 0.9125], ["O", 0.8876, 0.6455, 0.7649], ["Si", 0.8537, 0.0453, 0.7119], ["Ti", 0.4474, 0.7497, 0.9301], ["Si", 0.6515, 0.0745, 0.9409], ["Si", 0.7926, 0.9237, 0.9489], ["O", 0.4937, 0.3421, 0.74], ["O", 0.6368, 0.8072, 0.9608], ["O", 0.2603, 0.0523, 0.9068], ["O", 0.2811, 0.4905, 0.6784], ["O", 0.6386, 0.3519, 0.9624], ["O", 0.6792, 0.8498, 0.6429], ["O", 0.3543, 0.9323, 0.7886], ["Si", 0.9853, 0.5776, 0.7617], ["O", 0.9073, 0.4801, 0.9223], ["O", 0.3507, 0.0521, 0.6982], ["O", 0.4825, 0.3624, 0.6866], ["O", 0.1774, 0.3715, 0.963], ["O", 0.361, 0.7769, 0.9027], ["O", 0.111, 0.8717, 0.8049], ["Si", 0.8827, 0.4927, 0.7022], ["O", 0.1496, 0.7068, 0.7653], ["O", 0.1333, 0.2769, 0.6435], ["O", 0.8386, 0.1873, 0.6421], ["O", 0.7288, 0.2206, 0.9245], ["Si", 0.1625, 0.1525, 0.6554], ["O", 0.336, 0.6931, 0.9601], ["Si", 0.4149, 0.8383, 0.8023], ["O", 0.2261, 0.0801, 0.8479], ["Si", 0.2205, 0.0695, 0.9395], ["O", 0.7976, 0.889, 0.915], ["O", 0.983, 0.5196, 0.7301], ["O", 0.7387, 0.4795, 0.7149], ["Si", 0.5691, 0.2493, 0.7877], ["O", 0.5964, 0.9503, 0.9172], ["O", 0.0572, 0.8738, 0.6928], ["Si", 0.2317, 0.5979, 0.6663], ["Ti", 0.4751, 0.1684, 0.6634], ["O", 0.1795, 0.1564, 0.6896], ["O", 0.4277, 0.0278, 0.8706], ["O", 0.4839, 0.5073, 0.6396], ["Si", 0.1396, 0.2964, 0.9324], ["O", 0.4059, 0.2117, 0.7871], ["O", 0.1687, 0.8499, 0.8662], ["O", 0.822, 0.9133, 0.692], ["O", 0.7874, 0.0701, 0.9568], ["Si", 0.2754, 0.0101, 0.8737], ["Si", 0.9989, 0.7683, 0.6661], ["Si", 0.9736, 0.3491, 0.8011], ["O", 0.5137, 0.6407, 0.8113], ["Si", 0.4243, 0.4459, 0.9003], ["O", 0.2186, 0.1967, 0.7473], ["Si", 0.8484, 0.7279, 0.8434], ["Ti", 0.0556, 0.1465, 0.7676], ["O", 0.5746, 0.9513, 0.8121], ["Ti", 0.528, 0.9385, 0.8787], ["O", 0.6824, 0.082, 0.8597], ["O", 0.3001, 0.7336, 0.8264], ["O", 0.6014, 0.1989, 0.8177], ["O", 0.3147, 0.1734, 0.6426], ["O", 0.5245, 0.0331, 0.9621]]}, "structure_after_r2scan": {"lattice_angstrom": [[9.567, 5.524, 0.0], [-9.567, 5.524, 0.0], [0.0, 0.0, 46.402]], "sites_fractional": [["Ga", 0.0135, 0.5057, 0.608], ["Ga", 0.1618, 0.8328, 0.6045], ["Ga", 0.0011, 0.0021, 0.6031], ["Ga", 0.165, 0.3311, 0.6041], ["Ga", 0.3368, 0.6725, 0.6045], ["Ga", 0.3327, 0.1684, 0.6019], ["Ga", 0.4978, 0.4997, 0.6014], ["Ga", 0.6664, 0.8364, 0.6038], ["Ga", 0.4974, 0.0009, 0.6054], ["Ga", 0.6626, 0.3307, 0.6069], ["Ga", 0.8333, 0.6746, 0.6056], ["Ga", 0.832, 0.1673, 0.6031], ["N", 0.1678, 0.669, 0.5908], ["N", 0.3291, 0.9983, 0.5907], ["N", 0.1673, 0.1688, 0.5889], ["N", 0.3292, 0.5011, 0.5906], ["N", 0.5017, 0.8382, 0.5905], ["N", 0.5012, 0.3341, 0.5896], ["N", 0.6678, 0.6684, 0.5905], ["N", 0.8346, 0.0021, 0.5903], ["N", 0.6648, 0.1674, 0.5909], ["N", 0.8378, 0.5036, 0.5961], ["N", 0.9962, 0.8335, 0.5899], ["N", 0.0011, 0.3375, 0.5911], ["Ga", 0.1664, 0.6665, 0.5491], ["Ga", 0.3327, 0.9991, 0.5488], ["Ga", 0.1667, 0.1671, 0.5478], ["Ga", 0.3318, 0.5, 0.5486], ["Ga", 0.5001, 0.8344, 0.5488], ["Ga", 0.5005, 0.3331, 0.5482], ["Ga", 0.6678, 0.6675, 0.5485], ["Ga", 0.8337, 0.0004, 0.5485], ["Ga", 0.6658, 0.1665, 0.549], ["Ga", 0.8344, 0.5004, 0.5505], ["Ga", 0.9996, 0.8333, 0.5484], ["Ga", 0.0006, 0.3346, 0.549], ["N", 0.0, 0.5, 0.5349], ["N", 0.1667, 0.8333, 0.5349], ["N", 0.0, 0.0, 0.5349], ["N", 0.1667, 0.3333, 0.5349], ["N", 0.3333, 0.6667, 0.5349], ["N", 0.3333, 0.1667, 0.5349], ["N", 0.5, 0.5, 0.5349], ["N", 0.6667, 0.8333, 0.5349], ["N", 0.5, 0.0, 0.5349], ["N", 0.6667, 0.3333, 0.5349], ["N", 0.8333, 0.6667, 0.5349], ["N", 0.8333, 0.1667, 0.5349], ["Ga", 0.0, 0.5, 0.4927], ["Ga", 0.1667, 0.8333, 0.4927], ["Ga", 0.0, 0.0, 0.4927], ["Ga", 0.1667, 0.3333, 0.4927], ["Ga", 0.3333, 0.6667, 0.4927], ["Ga", 0.3333, 0.1667, 0.4927], ["Ga", 0.5, 0.5, 0.4927], ["Ga", 0.6667, 0.8333, 0.4927], ["Ga", 0.5, 0.0, 0.4927], ["Ga", 0.6667, 0.3333, 0.4927], ["Ga", 0.8333, 0.6667, 0.4927], ["Ga", 0.8333, 0.1667, 0.4927], ["N", 0.1667, 0.6667, 0.4789], ["N", 0.3333, 1.0, 0.4789], ["N", 0.1667, 0.1667, 0.4789], ["N", 0.3333, 0.5, 0.4789], ["N", 0.5, 0.8333, 0.4789], ["N", 0.5, 0.3333, 0.4789], ["N", 0.6667, 0.6667, 0.4789], ["N", 0.8333, 1.0, 0.4789], ["N", 0.6667, 0.1667, 0.4789], ["N", 0.8333, 0.5, 0.4789], ["N", 0.0, 0.8333, 0.4789], ["N", 1.0, 0.3333, 0.4789], ["Ga", 0.1667, 0.6667, 0.4368], ["Ga", 0.3333, 1.0, 0.4368], ["Ga", 0.1667, 0.1667, 0.4368], ["Ga", 0.3333, 0.5, 0.4368], ["Ga", 0.5, 0.8333, 0.4368], ["Ga", 0.5, 0.3333, 0.4368], ["Ga", 0.6667, 0.6667, 0.4368], ["Ga", 0.8333, 1.0, 0.4368], ["Ga", 0.6667, 0.1667, 0.4368], ["Ga", 0.8333, 0.5, 0.4368], ["Ga", 0.0, 0.8333, 0.4368], ["Ga", 1.0, 0.3333, 0.4368], ["N", 0.0, 0.5, 0.423], ["N", 0.1667, 0.8333, 0.423], ["N", 0.0, 0.0, 0.423], ["N", 0.1667, 0.3333, 0.423], ["N", 0.3333, 0.6667, 0.423], ["N", 0.3333, 0.1667, 0.423], ["N", 0.5, 0.5, 0.423], ["N", 0.6667, 0.8333, 0.423], ["N", 0.5, 0.0, 0.423], ["N", 0.6667, 0.3333, 0.423], ["N", 0.8333, 0.6667, 0.423], ["N", 0.8333, 0.1667, 0.423], ["Ga", 0.0, 0.5, 0.3808], ["Ga", 0.1667, 0.8333, 0.3808], ["Ga", 0.0, 0.0, 0.3808], ["Ga", 0.1667, 0.3333, 0.3808], ["Ga", 0.3333, 0.6667, 0.3808], ["Ga", 0.3333, 0.1667, 0.3808], ["Ga", 0.5, 0.5, 0.3808], ["Ga", 0.6667, 0.8333, 0.3808], ["Ga", 0.5, 0.0, 0.3808], ["Ga", 0.6667, 0.3333, 0.3808], ["Ga", 0.8333, 0.6667, 0.3808], ["Ga", 0.8333, 0.1667, 0.3808], ["N", 0.1667, 0.6667, 0.367], ["N", 0.3333, 1.0, 0.367], ["N", 0.1667, 0.1667, 0.367], ["N", 0.3333, 0.5, 0.367], ["N", 0.5, 0.8333, 0.367], ["N", 0.5, 0.3333, 0.367], ["N", 0.6667, 0.6667, 0.367], ["N", 0.8333, 1.0, 0.367], ["N", 0.6667, 0.1667, 0.367], ["N", 0.8333, 0.5, 0.367], ["N", 0.0, 0.8333, 0.367], ["N", 1.0, 0.3333, 0.367], ["H", 0.3333, 1.0, 0.345], ["H", 0.1667, 0.1667, 0.345], ["H", 0.3333, 0.5, 0.345], ["H", 0.5, 0.8333, 0.345], ["H", 0.6667, 0.6667, 0.345], ["H", 0.6667, 0.1667, 0.345], ["H", 0.8333, 0.5, 0.345], ["H", 0.0, 0.8333, 0.345], ["H", 1.0, 0.3333, 0.345], ["Ga", 0.9887, 0.4879, 0.9992], ["Ga", 0.1634, 0.8409, 0.996], ["Ga", 0.9908, 0.9908, 0.0013], ["Ga", 0.1711, 0.3363, 0.0011], ["Ga", 0.3294, 0.6653, 0.9994], ["Ga", 0.3332, 0.1636, 0.0012], ["Ga", 0.5002, 0.4997, 0.0018], ["Ga", 0.6608, 0.8271, 0.0015], ["Ga", 0.504, 0.0011, 0.0006], ["Ga", 0.6642, 0.3331, 0.0007], ["Ga", 0.8455, 0.666, 0.9994], ["Ga", 0.841, 0.1791, 0.0003], ["N", 0.1592, 0.6661, 0.0103], ["N", 0.3353, 0.9979, 0.0131], ["N", 0.1634, 0.1614, 0.0124], ["N", 0.3361, 0.5043, 0.0146], ["N", 0.4967, 0.8311, 0.0141], ["N", 0.4958, 0.3295, 0.0153], ["N", 0.6739, 0.6656, 0.013], ["N", 0.8282, 0.0028, 0.014], ["N", 0.6697, 0.1689, 0.0137], ["N", 0.8299, 0.4949, 0.0148], ["N", 0.0027, 0.8326, 0.015], ["N", 0.008, 0.3351, 0.0162], ["Ga", 0.1649, 0.6668, 0.0542], ["Ga", 0.333, 0.9989, 0.0555], ["Ga", 0.1661, 0.1661, 0.0556], ["Ga", 0.3335, 0.501, 0.0562], ["Ga", 0.4993, 0.8329, 0.056], ["Ga", 0.4997, 0.3327, 0.0566], ["Ga", 0.6687, 0.6664, 0.0556], ["Ga", 0.8327, 0.0011, 0.0559], ["Ga", 0.6675, 0.1672, 0.0558], ["Ga", 0.833, 0.4994, 0.0562], ["Ga", 0.0008, 0.8327, 0.0562], ["Ga", 0.0009, 0.3337, 0.0569], ["N", 0.0, 0.5, 0.0698], ["N", 0.1667, 0.8333, 0.0698], ["N", 0.0, 0.0, 0.0698], ["N", 0.1667, 0.3333, 0.0698], ["N", 0.3333, 0.6667, 0.0698], ["N", 0.3333, 0.1667, 0.0698], ["N", 0.5, 0.5, 0.0698], ["N", 0.6667, 0.8333, 0.0698], ["N", 0.5, 0.0, 0.0698], ["N", 0.6667, 0.3333, 0.0698], ["N", 0.8333, 0.6667, 0.0698], ["N", 0.8333, 0.1667, 0.0698], ["Ga", 0.0, 0.5, 0.1119], ["Ga", 0.1667, 0.8333, 0.1119], ["Ga", 0.0, 0.0, 0.1119], ["Ga", 0.1667, 0.3333, 0.1119], ["Ga", 0.3333, 0.6667, 0.1119], ["Ga", 0.3333, 0.1667, 0.1119], ["Ga", 0.5, 0.5, 0.1119], ["Ga", 0.6667, 0.8333, 0.1119], ["Ga", 0.5, 0.0, 0.1119], ["Ga", 0.6667, 0.3333, 0.1119], ["Ga", 0.8333, 0.6667, 0.1119], ["Ga", 0.8333, 0.1667, 0.1119], ["N", 0.1667, 0.6667, 0.1257], ["N", 0.3333, 1.0, 0.1257], ["N", 0.1667, 0.1667, 0.1257], ["N", 0.3333, 0.5, 0.1257], ["N", 0.5, 0.8333, 0.1257], ["N", 0.5, 0.3333, 0.1257], ["N", 0.6667, 0.6667, 0.1257], ["N", 0.8333, 1.0, 0.1257], ["N", 0.6667, 0.1667, 0.1257], ["N", 0.8333, 0.5, 0.1257], ["N", 0.0, 0.8333, 0.1257], ["N", 1.0, 0.3333, 0.1257], ["Ga", 0.1667, 0.6667, 0.1679], ["Ga", 0.3333, 1.0, 0.1679], ["Ga", 0.1667, 0.1667, 0.1679], ["Ga", 0.3333, 0.5, 0.1679], ["Ga", 0.5, 0.8333, 0.1679], ["Ga", 0.5, 0.3333, 0.1679], ["Ga", 0.6667, 0.6667, 0.1679], ["Ga", 0.8333, 1.0, 0.1679], ["Ga", 0.6667, 0.1667, 0.1679], ["Ga", 0.8333, 0.5, 0.1679], ["Ga", 0.0, 0.8333, 0.1679], ["Ga", 1.0, 0.3333, 0.1679], ["N", 0.0, 0.5, 0.1817], ["N", 0.1667, 0.8333, 0.1817], ["N", 0.0, 0.0, 0.1817], ["N", 0.1667, 0.3333, 0.1817], ["N", 0.3333, 0.6667, 0.1817], ["N", 0.3333, 0.1667, 0.1817], ["N", 0.5, 0.5, 0.1817], ["N", 0.6667, 0.8333, 0.1817], ["N", 0.5, 0.0, 0.1817], ["N", 0.6667, 0.3333, 0.1817], ["N", 0.8333, 0.6667, 0.1817], ["N", 0.8333, 0.1667, 0.1817], ["Ga", 0.0, 0.5, 0.2239], ["Ga", 0.1667, 0.8333, 0.2239], ["Ga", 0.0, 0.0, 0.2239], ["Ga", 0.1667, 0.3333, 0.2239], ["Ga", 0.3333, 0.6667, 0.2239], ["Ga", 0.3333, 0.1667, 0.2239], ["Ga", 0.5, 0.5, 0.2239], ["Ga", 0.6667, 0.8333, 0.2239], ["Ga", 0.5, 0.0, 0.2239], ["Ga", 0.6667, 0.3333, 0.2239], ["Ga", 0.8333, 0.6667, 0.2239], ["Ga", 0.8333, 0.1667, 0.2239], ["N", 0.1667, 0.6667, 0.2377], ["N", 0.3333, 1.0, 0.2377], ["N", 0.1667, 0.1667, 0.2377], ["N", 0.3333, 0.5, 0.2377], ["N", 0.5, 0.8333, 0.2377], ["N", 0.5, 0.3333, 0.2377], ["N", 0.6667, 0.6667, 0.2377], ["N", 0.8333, 1.0, 0.2377], ["N", 0.6667, 0.1667, 0.2377], ["N", 0.8333, 0.5, 0.2377], ["N", 0.0, 0.8333, 0.2377], ["N", 1.0, 0.3333, 0.2377], ["H", 0.3333, 1.0, 0.2597], ["H", 0.1667, 0.1667, 0.2597], ["H", 0.3333, 0.5, 0.2597], ["H", 0.5, 0.8333, 0.2597], ["H", 0.6667, 0.6667, 0.2597], ["H", 0.6667, 0.1667, 0.2597], ["H", 0.8333, 0.5, 0.2597], ["H", 0.0, 0.8333, 0.2597], ["H", 1.0, 0.3333, 0.2597], ["Si", 0.1006, 0.9873, 0.8251], ["O", 0.4124, 0.7446, 0.7744], ["O", 0.6089, 0.1802, 0.7634], ["Si", 0.8885, 0.3264, 0.9342], ["O", 0.9287, 0.4449, 0.7817], ["O", 0.0315, 0.2823, 0.7739], ["O", 0.4917, 0.3564, 0.9154], ["O", 0.1065, 0.7871, 0.6417], ["O", 0.1053, 0.5881, 0.8667], ["Ti", 0.6999, 0.6977, 0.9027], ["O", 0.7697, 0.6063, 0.9211], ["O", 0.176, 0.9428, 0.7492], ["Ti", 0.323, 0.719, 0.7315], ["Si", 0.1931, 0.8681, 0.7765], ["Ti", 0.4762, 0.6109, 0.7704], ["Si", 0.056, 0.6958, 0.8767], ["O", 0.3019, 0.5316, 0.8539], ["O", 0.3421, 0.7008, 0.643], ["O", 0.0826, 0.089, 0.8024], ["Si", 0.1963, 0.5756, 0.8407], ["Si", 0.5756, 0.3445, 0.7115], ["O", 0.2615, 0.3718, 0.9082], ["Ti", 0.4579, 0.5038, 0.6759], ["O", 0.7848, 0.6715, 0.8123], ["O", 0.0366, 0.7219, 0.9104], ["O", 0.9108, 0.6485, 0.8593], ["O", 0.4416, 0.9056, 0.7281], ["O", 0.4799, 0.4614, 0.8676], ["O", 0.4686, 0.0177, 0.6438], ["O", 0.8936, 0.3363, 0.9695], ["O", 0.9333, 0.6056, 0.6767], ["O", 0.8346, 0.2037, 0.8123], ["O", 0.5795, 0.2007, 0.7035], ["Si", 0.5049, 0.347, 0.9498], ["O", 0.3608, 0.1904, 0.9585], ["O", 0.2318, 0.6755, 0.6962], ["O", 0.9545, 0.8986, 0.8427], ["O", 0.9106, 0.9055, 0.9667], ["O", 0.0355, 0.009, 0.6417], ["Si", 0.7347, 0.7913, 0.667], ["O", 0.6479, 0.6353, 0.7632], ["O", 0.9357, 0.6438, 0.9658], ["O", 0.6661, 0.4249, 0.7886], ["O", 0.1194, 0.1298, 0.9357], ["O", 0.9984, 0.284, 0.921], ["O", 0.8638, 0.351, 0.6861], ["O", 0.609, 0.2964, 0.6444], ["Si", 0.7422, 0.5903, 0.782], ["O", 0.4076, 0.6212, 0.7312], ["Ti", 0.4889, 0.6169, 0.8479], ["Si", 0.6762, 0.1084, 0.8257], ["O", 0.966, 0.1873, 0.6962], ["Si", 0.9149, 0.6128, 0.9318], ["O", 0.5303, 0.7907, 0.8611], ["O", 0.9395, 0.02, 0.7401], ["O", 0.6194, 0.6609, 0.6857], ["O", 0.3595, 0.4249, 0.7748], ["O", 0.1747, 0.9347, 0.9608], ["Ti", 0.5874, 0.0784, 0.731], ["O", 0.8432, 0.7436, 0.6497], ["O", 0.7137, 0.7071, 0.8634], ["O", 0.7311, 0.0527, 0.7244], ["Ti", 0.1812, 0.0144, 0.7112], ["Ti", 0.9689, 0.2935, 0.6661], ["O", 0.4875, 0.4709, 0.9632], ["O", 0.0885, 0.4455, 0.8206], ["Si", 0.3714, 0.2948, 0.763], ["O", 0.0829, 0.4922, 0.6483], ["O", 0.5049, 0.6116, 0.9116], ["O", 0.8867, 0.6434, 0.7644], ["Si", 0.8633, 0.042, 0.7118], ["Ti", 0.4471, 0.746, 0.9306], ["Si", 0.6561, 0.0641, 0.9397], ["Si", 0.7932, 0.9126, 0.9487], ["O", 0.4978, 0.3416, 0.7407], ["O", 0.6359, 0.7998, 0.9604], ["O", 0.2632, 0.0477, 0.9065], ["O", 0.2855, 0.4904, 0.6785], ["O", 0.6378, 0.3427, 0.9618], ["O", 0.6691, 0.8397, 0.6424], ["O", 0.3521, 0.9316, 0.7877], ["Si", 0.9841, 0.5759, 0.7602], ["O", 0.915, 0.4728, 0.9223], ["O", 0.3278, 0.0363, 0.6937], ["O", 0.4778, 0.3513, 0.6868], ["O", 0.1783, 0.362, 0.9627], ["O", 0.3615, 0.7747, 0.9031], ["O", 0.1088, 0.8695, 0.805], ["Si", 0.8796, 0.4879, 0.7006], ["O", 0.1476, 0.7036, 0.7654], ["O", 0.1363, 0.2771, 0.6433], ["O", 0.8417, 0.1823, 0.6422], ["O", 0.7305, 0.2124, 0.9241], ["Si", 0.1615, 0.1499, 0.6552], ["O", 0.333, 0.6813, 0.96], ["Si", 0.4127, 0.8377, 0.8015], ["O", 0.228, 0.078, 0.8478], ["Si", 0.2218, 0.0629, 0.9392], ["O", 0.8002, 0.874, 0.9151], ["O", 0.9854, 0.5277, 0.7278], ["O", 0.7341, 0.4673, 0.7139], ["Si", 0.5727, 0.2558, 0.79], ["O", 0.6022, 0.9423, 0.9155], ["O", 0.0404, 0.8618, 0.6931], ["Si", 0.2351, 0.5967, 0.6663], ["Ti", 0.4668, 0.152, 0.6633], ["O", 0.1714, 0.1505, 0.6895], ["O", 0.4279, 0.0236, 0.8696], ["O", 0.4863, 0.5, 0.6399], ["Si", 0.1395, 0.2871, 0.9322], ["O", 0.4092, 0.2172, 0.7882], ["O", 0.1683, 0.8462, 0.8657], ["O", 0.8176, 0.9136, 0.6902], ["O", 0.7921, 0.0606, 0.9551], ["Si", 0.2758, 0.0061, 0.8733], ["Si", 0.9929, 0.7628, 0.6654], ["Si", 0.9687, 0.3411, 0.7985], ["O", 0.5107, 0.6366, 0.8104], ["Si", 0.4235, 0.44, 0.8999], ["O", 0.2241, 0.1953, 0.7469], ["Si", 0.8463, 0.7327, 0.8432], ["Ti", 0.0598, 0.1394, 0.7667], ["O", 0.5722, 0.9524, 0.811], ["Ti", 0.5266, 0.9336, 0.8778], ["O", 0.6835, 0.075, 0.8591], ["O", 0.294, 0.7271, 0.8241], ["O", 0.6017, 0.2011, 0.8198], ["O", 0.3124, 0.1686, 0.6423], ["O", 0.528, 0.0171, 0.9611]]}, "definitions": "The barrier for holes is the channel's valence edge less the insulator's, and that for electrons is the insulator's conduction edge less the channel's. By our own rule, the glass's valence edge passes over one filled level for every 20 anions, which in oxides usually puts it 0.2 to 0.7 eV under the highest, and with nitrogen can put it further. Its conduction edge passes over up to as many empty levels that are spread over fewer than ten atoms.", "run_times": ["r²SCAN and HSE06 on the channel's crystal (4 atoms): 11 s on 16 vCPUs (Intel Xeon).", "melt, quench and vibrations of the glass with PET-MAD, 6 runs (111 atoms): 951 to 2,157 s each on 4 vCPUs (AMD EPYC, Intel Xeon).", "r²SCAN relaxation of the glass in the DFT code, 6 runs (111 atoms): 108 to 285 s each on 16 vCPUs (AMD EPYC).", "levels of the glass in the DFT code, once with HSE06 and twice with dielectric-dependent PBE0, 6 runs (111 atoms): 272 to 908 s each on 16 vCPUs (AMD EPYC, Intel Xeon).", "melt and quench of the insulator on the channel with PET-MAD, 10 runs (297 atoms): 1,196 to 1,668 s each on 16 vCPUs (AMD EPYC).", "r²SCAN relaxation of the stack in the DFT code, 10 runs (387 atoms): 305 to 554 s each on 16 vCPUs (AMD EPYC)."]}